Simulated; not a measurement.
{"formula": "Ta3N5", "space_group": "Cmcm", "property": "a dopant's or impurity's charge states, levels and formation energy", "of": {"defect": "interstitial Mo"}, "series": ["Guests between the atoms in Ta3N5 (Cmcm)", "Mo between the atoms in different crystals"], "results": {"r²SCAN": {"method": {"name": "r²SCAN supercell at one k-point, searched from several starting structures in PBEsol, with more supplied afterwards, corrected for its size, and set against HSE06's band edges, with the energies of the states that are stable or nearly so from a larger supercell of 160 atoms", "program": "VASP 6.6.1 for the supercells and the alignment of the band edges, and our DFT code for the host's permittivities, gap in HSE06 and competing phases, with our own scripts for the search, the relaxations and the size correction", "known_error": "As it's run here, against 10 measured levels of interstitials (all in Si or Ge), this method was 0.08 eV off on average, or 7% of the gap (18% at worst), where guessing mid-gap is 27% off. Any that it didn't find in the gap (2) count as at its edge. That passed our mark. As it's run here, against 33 measured levels of 4d and 5d metals on a site (21 in Si or Ge), this method was 0.18 eV off on average, or 14% of the gap (35% at worst), and mostly too high, where guessing mid-gap is 26% off. Any that it didn't find in the gap (5) count as at its edge. That passed our mark. The tests of the method as it's run here weren't blind: the calculation, and our rules for which values count, were refined after results on those cases had been seen, though nothing was fitted to them. Formation energies were checked only for 8 interstitial 3d metals in Si, and were 0.43 eV (16%) from measured ones on average, and mostly too low.", "formation_energies": "They are VASP's, all lowered by 0.12 eV, which is our DFT code's difference from it on single points at a charge of +4, each with its own elements. That is because VASP's PAW files here are lighter."}, "values": {"host_band_gap_in_HSE06_eV": 2.27, "stable_charges": [6, 4, 2, 0], "further_charges_may_be_stable": true, "transition_levels": [{"charges": "+6/+4", "above_valence_band_eV": 1.05, "below_conduction_band_eV": 1.22}, {"charges": "+4/+2", "above_valence_band_eV": 1.44, "below_conduction_band_eV": 0.83}, {"charges": "+2/0", "above_valence_band_eV": 1.88, "below_conduction_band_eV": 0.39}], "formation_energy_with_fermi_level_at_valence_band_top_eV": {"+6": -6.88, "+5": -5.79, "+4": -4.79, "+3": -3.32, "+2": -1.92, "+1": -0.02, "0": 1.84}, "formation_energy_with_fermi_level_in_mid_gap_eV": -0.25, "growth_for_these_energies": {"chemical_potentials_from_elements_at_0_K_eV": {"Mo": -0.15}, "in_equilibrium_with": ["solid Mo₅N₆ (structure from our own calculations)", "solid Ta₃N₄ (structure from our own calculations)"]}, "unpaired_electrons": {"+6": 0, "+4": 2, "+2": 0, "0": 0}, "capture_of_a_carrier": {"charge_before": 6, "captures": "electron", "zero_phonon_line_eV": 1.18, "mean_phonon_energy_meV": 63, "huang_rhys_factor": 5.4, "classical_barrier_to_nonradiative_capture_eV": 0.51, "emission_peak_if_radiative_eV": 0.83, "emission_width_at_300_K_eV": 0.38}}, "bader_charges": {"method": "Bader's partition of r²SCAN's density in our DFT code, on VASP's structures and spins, in units of e. They are usually much smaller than formal charges.", "by_the_cell's_charge": {"+6": {"guest": 2.44, "nearest_neighbours": [{"element": "N", "count": 5, "mean_charge": -1.49, "in_the_perfect_crystal": -1.62}]}, "+4": {"guest": 1.91, "nearest_neighbours": [{"element": "N", "count": 6, "mean_charge": -1.58, "in_the_perfect_crystal": -1.59}]}, "+2": {"guest": 1.48, "nearest_neighbours": [{"element": "N", "count": 6, "mean_charge": -1.61, "in_the_perfect_crystal": -1.59}]}, "0": {"guest": 1.13, "nearest_neighbours": [{"element": "N", "count": 5, "mean_charge": -1.63, "in_the_perfect_crystal": -1.62}]}}}, "second_code": {"method": "Our DFT code repeated the stable states in r²SCAN as single points on VASP's structures and spins, with its own PAW files and its own energies of the elements. It then searched each for a lower electronic state, with the spin free and the atoms held. The structures, the band edges, any change in a larger supercell and any hydrogen-like estimate are taken from the first calculation, so those aren't checked.", "levels_above_valence_band": {"(+6/+4)": {"VASP_eV": 1.05, "dft_eV": 1.04, "difference_as_percent_of_the_gap": -0.4}, "(+4/+2)": {"VASP_eV": 1.44, "dft_eV": 1.46, "difference_as_percent_of_the_gap": 1.1}, "(+2/0)": {"VASP_eV": 1.88, "dft_eV": 1.89, "difference_as_percent_of_the_gap": 0.2}}, "formation_energy_from_the_elements_in_mid_gap": {"VASP_eV": -0.28, "dft_eV": -0.4, "difference_as_percent": -42.7}, "search_by_charge": {"+6": "It found no state more than 0.05 eV lower.", "+4": "It found no state more than 0.05 eV lower.", "+2": "It found no state more than 0.05 eV lower.", "0": "It found no state more than 0.05 eV lower."}}, "g0w0": {"method": "Our DFT code ran G₀W₀ from r²SCAN, without spin–orbit coupling, on the host's own cell, with a k-mesh of 4×4×2, and on the defect's closed shells, with the supercell's 80 sites and one k-point. A closed shell's quasiparticle gives the level with the atoms held, and our own code corrects that for the cell's size, taking its charge as a point. VASP's energy of the relaxation that follows is added where an electron leaves, and subtracted where one arrives. A level that takes several electrons at once is the mean of its steps. These levels weren't converged in the cell's size or checked against measurements, and a d or f level can depend strongly on the functional from which G₀W₀ starts.", "host's_gap_eV": 2.08, "levels": {"(+2/0)": {"r²SCAN's_level_as_percent_of_HSE06's_gap": 83, "G₀W₀'s_level_above_its_valence_band_eV": 1.75, "as_percent_of_its_gap": 84, "steps": [{"from_charge": 2, "to_charge": 1, "G₀W₀'s_level_with_the_atoms_held_eV": 2.19, "r²SCAN's_relaxation_energy_eV": 0.39, "change_in_a_larger_supercell_eV": 0.01}, {"from_charge": 0, "to_charge": 1, "G₀W₀'s_level_with_the_atoms_held_eV": 1.26, "r²SCAN's_relaxation_energy_eV": 0.49, "doubt": "Relaxed from its copy nearest the initial structure, the final state lies 0.07 eV higher in this supercell, so the relaxation energy is unsure by at least that difference.", "change_in_a_larger_supercell_eV": -0.05}]}}}}, "HSE06": {"method": {"name": "HSE06 supercell at one k-point, with the atoms relaxed from where r²SCAN left them after a search in PBEsol, and from the structures that were supplied afterwards, and corrected for its size, with r²SCAN's changes of energy in a larger supercell of 160 atoms", "program": "Our DFT code, after the semilocal runs in VASP 6.6.1, with our own scripts for the search, the relaxations and the size correction", "known_error": "As it's run here, against 9 measured levels of interstitials (all in Si or Ge), this method was 0.13 eV off on average, or 12% of the gap (28% at worst), where guessing mid-gap is 26% off. Any that it didn't find in the gap (2) count as at its edge. That missed our pass mark, since it lacked over a fifth of the levels. It gave no value for 1 more. As it's run here, against 33 measured levels of 4d and 5d metals on a site (21 in Si or Ge), this method was 0.12 eV off on average, or 10% of the gap (32% at worst), and mostly too high, where guessing mid-gap is 26% off. Any that it didn't find in the gap (6) count as at its edge. That passed our mark. The tests of the method as it's run here weren't blind: the calculation, and our rules for which values count, were refined after results on those cases had been seen, though nothing was fitted to them."}, "values": {"host_band_gap_eV": 2.27, "stable_charges": [6, 4, 2, 1, 0], "further_charges_may_be_stable": true, "transition_levels": [{"charges": "+6/+4", "above_valence_band_eV": 0.98, "below_conduction_band_eV": 1.29}, {"charges": "+4/+2", "above_valence_band_eV": 1.45, "below_conduction_band_eV": 0.82}, {"charges": "+2/+1", "above_valence_band_eV": 1.84, "below_conduction_band_eV": 0.43}, {"charges": "+1/0", "above_valence_band_eV": 1.99, "below_conduction_band_eV": 0.28}]}}, "DD-RSH-CAM": {"method": {"name": "DD-RSH-CAM supercell at one k-point, with the atoms relaxed from where r²SCAN left them after a search in PBEsol, and from the structures that were supplied afterwards, and corrected for its size, with r²SCAN's changes of energy in a larger supercell of 160 atoms", "program": "Our DFT code, after the semilocal runs in VASP 6.6.1, with our own scripts for the search, the relaxations and the size correction", "known_error": "As it's run here, against 9 measured levels of interstitials (all in Si or Ge), this method was 0.23 eV off on average, or 20% of the gap (54% at worst), and mostly too high, where guessing mid-gap is 26% off. Any that it didn't find in the gap (2) count as at its edge. That missed our pass mark, since it lacked over a fifth of the levels. It gave no value for 1 more. As it's run here, against 31 measured levels of 4d and 5d metals on a site (21 in Si or Ge), this method was 0.17 eV off on average, or 13% of the gap (32% at worst), and mostly too high, where guessing mid-gap is 25% off. Any that it didn't find in the gap (6) count as at its edge. That passed our mark. It gave no value for 2 more. The tests of the method as it's run here weren't blind: the calculation, and our rules for which values count, were refined after results on those cases had been seen, though nothing was fitted to them."}, "values": {"host_band_gap_eV": 2.31, "stable_charges": [6, 4, 2, 1, 0], "further_charges_may_be_stable": true, "transition_levels": [{"charges": "+6/+4", "above_valence_band_eV": 0.98, "below_conduction_band_eV": 1.33}, {"charges": "+4/+2", "above_valence_band_eV": 1.5, "below_conduction_band_eV": 0.81}, {"charges": "+2/+1", "above_valence_band_eV": 1.83, "below_conduction_band_eV": 0.48}, {"charges": "+1/0", "above_valence_band_eV": 1.99, "below_conduction_band_eV": 0.32}]}}}, "formation_energy_from_the_elements_in_mid_gap": {"about": "The guest comes from its element at 0 K, and any atom that it replaces returns to its own, so no compound limits their chemical potentials. The Fermi level is in the middle of HSE06's gap, and each method has its own lowest charge there. The elements have r²SCAN's structures and magnetic orders in each method, but for weak moments and moves worth under 0.05 eV, and any change that r²SCAN found in a larger supercell is added in each. Unless it's noted otherwise, the r²SCAN and rev-vdW-DF2 values are VASP's, shifted by our DFT code's difference from it on single points in r²SCAN. The HSE06 value comes from the same code and supercells as its levels, with no dispersion forces. The rev-vdW-DF2 value comes from single points in VASP on r²SCAN's structures and spins, at each charge within 0.5 eV of the lowest in r²SCAN. HSE06's and rev-vdW-DF2's formation energies haven't been checked against measurements. HSE06's value rests on elemental Mo, and a hybrid is poorly suited to a metal with partly filled d bands.", "r²SCAN": {"program": "VASP, shifted towards our DFT code", "charge": 4, "energy_eV": -0.4}, "HSE06": {"program": "our DFT code", "charge": 4, "energy_eV": -0.59, "by_charge_with_fermi_level_at_valence_band_top_eV": {"+6": -7.1, "+4": -5.13, "+2": -2.23, "+1": -0.39, "0": 1.59}}, "rev-vdW-DF2": {"program": "VASP, shifted towards our DFT code", "charge": 4, "energy_eV": -0.12}, "agreement": {"on_the_sign": "they agree", "spread_eV": 0.47, "spread_as_percent_of_the_mean_size": 127}}, "explaining_quantities": {"about": "These are for the first supercell, and the charges that came out stable, except those whose energy is only an estimate. Each functional relaxes from the last one's structure, and stops once it's predicted to gain under 8 meV more (16 in r²SCAN, after its first step), so distances may be a few hundredths of an Å off its own minimum, or still the last one's. One k-point can split bonds that should be equal, by as much as 6% for a soft centre in a narrow gap, and so a splitting of that size doesn't show a real distortion. A guest's move off its site may be false too. Orbitals are Kohn–Sham ones at the supercell's one k-point, which misses the band edges, and count from that functional's own valence-band top with no correction for the cell's charge, so they aren't transition levels. The nearest atoms needn't all be bonded.", "host_band_edges_on_r²SCAN's_structure_with_the_mean_potentials_aligned": {"r²SCAN": {"valence_band_top_eV": 0.0, "conduction_band_bottom_eV": 1.58}, "HSE06": {"valence_band_top_eV": -0.42, "conduction_band_bottom_eV": 1.85}}, "host_static_permittivity_in_r²SCAN_principal_values": [33.6, 38.1, 57.0], "r²SCAN": {"moments_and_shares": "within VASP's atomic spheres", "by_charge": {"+6": {"nearest_atoms_Å": {"N": [1.85, 1.89, 1.96, 2.09, 2.11]}, "largest_move_of_a_host_atom_Å": 2.98, "the_cell's_moment_μB": 0, "highest_filled_orbital": {"eV": -0.29, "percent_on_the_guest": 1}, "lowest_empty_orbital": {"eV": 1.25, "percent_on_the_guest": 46}}, "+4": {"nearest_atoms_Å": {"N": [2.16, 2.17, 2.17, 2.18, 2.18, 2.19]}, "largest_move_of_a_host_atom_Å": 0.39, "the_cell's_moment_μB": 2, "moment_on_the_guest_μB": 1.36, "highest_filled_orbital": {"eV": 0.48, "percent_on_the_guest": 46}, "lowest_empty_orbital": {"eV": 1.44, "percent_on_the_guest": 39}}, "+2": {"nearest_atoms_Å": {"N": [2.19, 2.2, 2.22, 2.23, 2.31, 2.31]}, "largest_move_of_a_host_atom_Å": 0.29, "the_cell's_moment_μB": 0, "highest_filled_orbital": {"eV": 0.87, "percent_on_the_guest": 48}, "lowest_empty_orbital": {"eV": 1.9, "percent_on_the_guest": 52}}, "0": {"nearest_atoms_Å": {"N": [2.13, 2.17, 2.21, 2.22, 2.23]}, "largest_move_of_a_host_atom_Å": 0.46, "the_cell's_moment_μB": 0, "highest_filled_orbital": {"eV": 1.15, "percent_on_the_guest": 41}, "lowest_empty_orbital": {"eV": 2.06, "percent_on_the_guest": 6}}}}, "HSE06": {"moments_and_shares": "Hirshfeld's and Voronoi's, in our DFT code", "by_charge": {"+6": {"nearest_atoms_Å": {"N": [1.84, 1.87, 1.95, 2.09, 2.11]}, "largest_move_of_a_host_atom_Å": 2.98, "the_cell's_moment_μB": 0, "highest_filled_orbital": {"eV": -0.29, "percent_on_the_guest": 0}, "lowest_empty_orbital": {"eV": 2.03, "percent_on_the_guest": 32}}, "+4": {"nearest_atoms_Å": {"N": [2.16, 2.17, 2.17, 2.18, 2.18, 2.18]}, "largest_move_of_a_host_atom_Å": 0.4, "the_cell's_moment_μB": 2, "moment_on_the_guest_μB": 1.35, "highest_filled_orbital": {"eV": 0.41, "percent_on_the_guest": 35}, "lowest_empty_orbital": {"eV": 2.12, "percent_on_the_guest": 28}}, "+2": {"nearest_atoms_Å": {"N": [2.2, 2.21, 2.23, 2.23, 2.31, 2.31]}, "largest_move_of_a_host_atom_Å": 0.29, "the_cell's_moment_μB": 0, "highest_filled_orbital": {"eV": 0.89, "percent_on_the_guest": 38}, "lowest_empty_orbital": {"eV": 2.69, "percent_on_the_guest": 24}}, "+1": {"nearest_atoms_Å": {"N": [2.14, 2.15, 2.15, 2.25, 2.26], "Ta": [2.6, 2.61, 2.67]}, "largest_move_of_a_host_atom_Å": 0.13, "the_cell's_moment_μB": 1, "moment_on_the_guest_μB": 0.77, "highest_filled_orbital": {"eV": 0.92, "percent_on_the_guest": 36}, "lowest_empty_orbital": {"eV": 2.66, "percent_on_the_guest": 15}}, "0": {"nearest_atoms_Å": {"N": [2.15, 2.2, 2.21, 2.21, 2.22]}, "largest_move_of_a_host_atom_Å": 0.45, "the_cell's_moment_μB": 0, "highest_filled_orbital": {"eV": 1.33, "percent_on_the_guest": 35}, "lowest_empty_orbital": {"eV": 2.8, "percent_on_the_guest": 3}}}}, "DD-RSH-CAM": {"moments_and_shares": "Hirshfeld's and Voronoi's, in our DFT code", "by_charge": {"+6": {"nearest_atoms_Å": {"N": [1.84, 1.86, 1.94, 2.09, 2.11]}, "largest_move_of_a_host_atom_Å": 2.97, "the_cell's_moment_μB": 0, "highest_filled_orbital": {"eV": -0.29, "percent_on_the_guest": 0}, "lowest_empty_orbital": {"eV": 2.1, "percent_on_the_guest": 30}}, "+4": {"nearest_atoms_Å": {"N": [2.16, 2.17, 2.17, 2.18, 2.18, 2.18]}, "largest_move_of_a_host_atom_Å": 0.4, "the_cell's_moment_μB": 2, "moment_on_the_guest_μB": 1.38, "highest_filled_orbital": {"eV": 0.33, "percent_on_the_guest": 33}, "lowest_empty_orbital": {"eV": 2.2, "percent_on_the_guest": 27}}, "+2": {"nearest_atoms_Å": {"N": [2.2, 2.21, 2.23, 2.23, 2.31, 2.31]}, "largest_move_of_a_host_atom_Å": 0.28, "the_cell's_moment_μB": 0, "highest_filled_orbital": {"eV": 0.85, "percent_on_the_guest": 37}, "lowest_empty_orbital": {"eV": 2.74, "percent_on_the_guest": 20}}, "+1": {"nearest_atoms_Å": {"N": [2.14, 2.15, 2.15, 2.25, 2.26], "Ta": [2.6, 2.61, 2.67]}, "largest_move_of_a_host_atom_Å": 0.14, "the_cell's_moment_μB": 1, "moment_on_the_guest_μB": 0.8, "highest_filled_orbital": {"eV": 0.92, "percent_on_the_guest": 35}, "lowest_empty_orbital": {"eV": 2.71, "percent_on_the_guest": 14}}, "0": {"nearest_atoms_Å": {"N": [2.14, 2.19, 2.2, 2.21, 2.22]}, "largest_move_of_a_host_atom_Å": 0.46, "the_cell's_moment_μB": 0, "highest_filled_orbital": {"eV": 1.31, "percent_on_the_guest": 34}, "lowest_empty_orbital": {"eV": 2.84, "percent_on_the_guest": 3}}}}}, "structure": {"host": {"relaxed_in": "r²SCAN", "relaxed_by": "our DFT code", "cell": {"a": 3.872, "b": 10.262, "c": 10.298}, "sites": [["Ta", "4c", 0, 0.1966, 0.25], ["Ta", "8f", 0, 0.1334, 0.56], ["N", "4c", 0, 0.763, 0.25], ["N", "8f", 0, 0.047, 0.1187], ["N", "8f", 0, 0.3079, 0.0741]], "starting_structure": "a measured one from the Crystallography Open Database"}, "defect_in_r²SCAN": {"supercell_vectors_Å": [[0.0, -10.262, 0.0], [0.0, 0.0, 10.298], [-9.681, -5.131, 0.0]], "the_16_nearest_atoms_from_the_guest_by_charge_Å": {"+6": [["N", -1.76, -0.51, -0.28], ["N", -0.01, 0.85, 1.69], ["N", 0.38, 1.75, -0.8], ["N", 1.98, -0.35, -0.58], ["N", 0.16, -1.74, 1.19], ["N", 0.09, -1.24, -2.12], ["Ta", 0.1, 2.76, 1.17], ["Ta", 2.04, 1.11, -2.06], ["Ta", 0.12, -0.68, 3.11], ["Ta", -1.8, -2.47, 1.16], ["Ta", -1.81, -1.85, -2.1], ["Ta", 2.03, -2.52, 1.22], ["Ta", 1.99, -1.97, -2.07], ["Ta", -3.76, -0.04, -0.11], ["N", 0.4, 1.79, -3.34], ["N", -1.8, -3.29, -0.68]], "+4": [["N", -1.63, 0.63, 1.27], ["N", 1.64, 0.63, 1.27], ["N", -1.63, 0.63, -1.29], ["N", 0.01, -1.55, -1.54], ["N", 1.64, 0.63, -1.29], ["N", 0.0, -1.56, 1.53], ["Ta", 1.95, 2.27, -0.01], ["Ta", -1.95, 2.28, -0.01], ["N", 0.0, 3.01, -0.01], ["Ta", -1.99, -1.26, 1.98], ["Ta", 1.99, -1.26, 1.98], ["Ta", -1.98, -1.25, -1.99], ["Ta", -0.01, -3.08, -0.01], ["Ta", 2.0, -1.25, -2.0], ["N", 1.97, -2.38, -0.01], ["N", -1.96, -2.4, -0.01]], "+2": [["N", -1.66, 0.61, 1.29], ["N", -1.67, 0.61, -1.3], ["N", 1.71, 0.6, 1.29], ["N", 1.69, 0.61, -1.32], ["N", 0.02, -1.62, -1.64], ["N", 0.02, -1.63, 1.63], ["Ta", 1.88, 2.24, -0.02], ["Ta", -1.86, 2.25, -0.01], ["Ta", 0.02, -2.99, -0.01], ["Ta", -1.95, -1.26, 1.96], ["Ta", -1.95, -1.26, -1.98], ["Ta", 1.99, -1.26, 1.96], ["Ta", 2.0, -1.26, -1.98], ["N", 0.01, 3.12, -0.01], ["N", -1.96, -2.44, -0.01], ["N", 2.0, -2.42, -0.01]], "0": [["N", 0.0, 1.16, -1.79], ["N", 0.0, -2.15, -0.28], ["N", 0.0, 1.76, 1.34], ["N", 2.22, -0.15, 0.09], ["N", -2.22, -0.14, 0.1], ["Ta", 1.99, 0.72, -1.81], ["Ta", -2.01, 0.73, -1.8], ["Ta", 2.0, 1.4, 1.43], ["Ta", -2.01, 1.41, 1.44], ["Ta", -1.99, -2.0, -0.52], ["Ta", 2.0, -2.01, -0.54], ["Ta", 0.0, 3.1, -0.55], ["N", -1.95, 2.56, -0.38], ["N", 1.95, 2.56, -0.4], ["N", -2.04, -1.12, -2.39], ["N", 2.04, -1.12, -2.41]]}}}, "notes": {"on all the methods": ["Charges from +6 to 0 were calculated, in a supercell of 80 atoms whose images lie 10.3 Å apart. There, at one mean-value k-point, away from Γ, VASP relaxed 129 defect structures with PBEsol, and then, with r²SCAN, the best at each charge that the defect held. A relaxation stops, often at its first step in the second functional, once it is predicted to gain under 4 meV more in the first or 8 meV in the second (16 after its first step), and that gain is counted. One that runs out of steps may have up to 50 meV left. The size correction (after Kumagai and Oba) uses a static permittivity of 34 to 57 by axis. Of the structures in PBEsol, 84 began from random places, at charges of +6, +5, +4, +3, +2, +1 and 0. Where PBEsol left other forms near the best there, the lowest few were relaxed in r²SCAN too. Last, two in PBEsol began from the best structure of a nearby charge. That stage, with its finds carried to nearby charges, lowered the first supercell's own state by 0.08 eV at +1. After all that, two more structures were supplied, since other runs of ours suggested a lower state or a further stable charge. At +6 and +5 there were two that we had reached by relaxations, at this charge or others, from a starting structure with the guest in a host atom's place and that atom beside it. Each was relaxed in r²SCAN in the first supercell and, if it was sound there, in the larger one, which decides. That lowered r²SCAN's own state by 0.51 eV at +6 and 0.20 eV at +5. Each form that we had reached so was also tried in PBEsol at any nearby charge where it seemed promising, and only the best were supplied.", "But for what was supplied, only its likeliest places and some random ones were calculated, so a lower one may have been missed.", "A guest that takes a host atom's site, and leaves that atom between the others, can count as this defect too, but the search often misses such forms. The values aren't compared with those of the two as separate defects, which may cost less.", "At a charge of +6 it has in effect taken one Ta's site in the first supercell, so the atom without a site is the host's.", "Only the nearest neighbours are listed, so longer bonds may be left out.", "Every value leaves out spin–orbit coupling, which in r²SCAN hardly changes the host's gap.", "The host was relaxed with its symmetry kept. On a coarser k-mesh that both codes took, VASP's gap with the supercell's PAW files differs from our DFT code's in HSE06 by −0.074 eV (−3.2%), and in DD-RSH-CAM by −0.147 eV (−6.4%). The conduction-band bottom is set by our DFT code's gap, so depths below it from VASP's cells would change by as much against VASP's own.", "DD-RSH-CAM's share of exact exchange comes from the electronic permittivity in r²SCAN, and wasn't made self-consistent. Fitted to the screening in the random-phase approximation on r²SCAN's bands, its inverse range is 1.43 Å⁻¹.", "The search can still miss a lower structure. In 91 settled defects of a random sample, twelve further random starting structures at each charge that they held lowered the least energy at some Fermi level by over 0.1 eV in 11, in r²SCAN's first supercell. The median of those falls was 0.4 eV (17% of the gap), and the largest 1.9 eV. Counting unstable charges too, 27 of 424 states fell by over 0.1 eV. This record's values include no such further random structures.", "At a charge of +1, the stage with random starts replaced the search's earlier state, for a gain of under 0.5 eV. That earlier state didn't go on to any larger supercell or hybrid, where it could be the lower. ", "To scale any error here, 0.1 eV is 4.4% of this crystal's gap in HSE06. The tests and other runs of ours that the methods' notes cite mostly used earlier builds of the programs."], "on r²SCAN": ["Aligned by the mean electrostatic potential, HSE06's valence-band top lies 0.42 eV below r²SCAN's, and its conduction-band bottom 0.26 eV above r²SCAN's, whose gap is 1.58 eV with the supercell's settings. Unless it is said below, a deep level stays put while those edges move, so its depth changes by that edge's shift.", "With r²SCAN, VASP also relaxed the states that are stable or nearly so in a larger supercell, of 160 atoms whose images lie 12.9 Å apart, and corrected them likewise. That changed their energies by +0.11 eV at +6, +0.10 eV at +5, −0.07 eV at +4, −0.01 eV at +3, −0.02 eV at +2, −0.01 eV at +1 and −0.07 eV at 0. The results include those changes, while the structures and the relaxation that follows a capture are the first cell's. Any other charge takes the change of the nearest one that was repeated. Counting from the valence-band top, the first cell alone gave (+6/+5) at 1.10 eV; (+5/+4) at 1.18 eV; (+4/+3) at 1.41 eV; (+3/+2) at 1.41 eV; (+2/+1) at 1.89 eV; (+1/0) at 1.92 eV.", "The level (+6/+4) takes more than one electron at once, but there the charge +5 lies 0.05 eV higher, so near that a negative U isn't shown. The level (+4/+2) takes more than one electron at once, but there the charge +3 lies 0.03 eV higher, so near that a negative U isn't shown. The level (+2/0) takes more than one electron at once, but there the charge +1 lies 0.02 eV higher, so near that a negative U isn't shown.", "At a charge of +4, with two unpaired electrons and 77% of the atoms' spin on one Mo, it has 6 N at 2.16 to 2.19 Å. At a charge of +2, it has 6 N at 2.19 to 2.31 Å. At a charge of +6, it has 5 N at 1.85 to 2.11 Å, and one Ta atom has moved 3.0 Å away from it. At a charge of 0, it has 5 N at 2.13 to 2.23 Å.", "By these energies the crystal can't form from N₂ at 1000 K and 1 bar (−1.03 eV for N), so the growth that needs the least of that gas is taken, whether or not it is the best. From its element at 0 K, whatever else that would form, it costs 0.15 eV less.", "At a charge of +6 the defect can capture an electron from the conduction-band bottom, which frees 1.18 eV. The atoms then move, by 1.7 amu^½ Å in mass-weighted distance, and give 0.34 eV to phonons, so the emission peaks at 0.83 eV. Of that relaxation, 0.08 eV is the correction for the cell's size, mostly for the ions' polarisation beyond it. The motion and its forces are only those within the cell. By the forces that set off that motion, the phonons' mean energy is 63 meV, and so the Huang–Rhys factor is 5.4. That makes the band 0.35 eV wide at half its height in the cold, and 0.38 eV at 300 K. The two states' parabolas cross 0.51 eV up, which is the classical barrier to capture without light. Any error in HSE06's gap passes into these energies. This capture is at the level (+6/+5), 1.09 eV above the valence-band top and 1.18 eV below the conduction-band bottom. That isn't among the levels above, since the state at a charge of +5 misses being stable by 0.05 eV where it comes nearest. In that state, with one unpaired electron and 67% of the atoms' spin on one Mo, it has 5 N at 1.85 to 2.14 Å, and one Ta atom has moved 2.9 Å away from it. Stiff modes rule the phonons' mean energy, so the Huang–Rhys factor is a lower bound. This isn't the light of a transition within Mo's own d or f shells, which wasn't calculated. In our tests of an earlier version of this method in GaN, emission peaks were 0.15 to 0.9 eV too low, or 4 to 26% of its gap.", "Where Mo has a partly filled d or f shell, its levels are less sure, since r²SCAN misplaces such a shell. No run was made at a negative charge, since the search stops where PBEsol shows no level of the defect's own for more electrons, so such a state isn't ruled out. At a charge of +6 the correction for the cell's size is 2.3 eV. It takes the charge as a point, and hasn't been tested here at so high a charge, so what rests on that state is less sure than usual.", "With the Fermi level less than 1.20 eV above the valence-band top its energy is below zero, so it would form until it had pushed the Fermi level back.", "The size correction reaches 2.3 eV in the first supercell, so the energy at a charge of +6, +5 and +4 is less sure.", "The chemical potentials rest on energies at 0 K in r²SCAN, by our DFT code, of the elements, the host and any competing phases, each relaxed within its symmetry and searched for lower magnetic states in small cells. Those phases were picked from lists of known and predicted crystals by earlier calculations and learned potentials' estimates, so one may have been missed. Unmeasured cells that seem to be only the host with a little of the guest weren't counted.", "The potentials depend on a compound of which our lists have no measured structure. If it isn't really so stable, the defect would usually cost less."], "on HSE06": ["Our DFT code then relaxed the perfect cell and eleven of the defect's structures in HSE06, on the same lattice. The perfect cell's atoms moved by up to 0.01 Å, which gained 0.03 eV, and the defect's structures were given the same moves beforehand. The valence-band top and the gap of 2.27 eV are HSE06's by our DFT code for the crystal's own cell, whose atoms were relaxed likewise, but on a k-mesh and with its symmetry kept. That hardly changed the gap.", "At each structure's end our DFT code searched for a lower electronic state, with the net spin free. The atoms were held in that search, so it can miss a state that is lower only once they have moved. For the states that count it found none more than 0.03 eV lower.", "Last, this hybrid relaxed the defect straight from each supplied structure. At +6 and +5 that gave the state that counts, whose gain on relaxing is from there.", "With r²SCAN, VASP also relaxed the states that are stable or nearly so in a larger supercell, of 160 atoms whose images lie 12.9 Å apart, and corrected them likewise. That changed their energies by +0.11 eV at +6, +0.10 eV at +5, −0.07 eV at +4, −0.01 eV at +3, −0.02 eV at +2, −0.01 eV at +1 and −0.07 eV at 0. HSE06 wasn't run in that cell, and its energies at those charges are given the same changes. Any other charge takes the change of the nearest one that was repeated.", "As the Fermi level rises through the gap, the defect's charge goes from +6 to +4, then +2, then +1, then 0. (+6/+4) lies 0.98 eV above the valence-band top and 1.29 eV below the conduction-band bottom. It takes more than one electron at once, but there the charge +5 lies 0.00 eV higher, so near that a negative U isn't shown. (+4/+2) lies 1.45 eV above the valence-band top and 0.82 eV below the conduction-band bottom. It takes more than one electron at once, but there the charge +3 lies 0.04 eV higher, so near that a negative U isn't shown. (+2/+1) lies 1.84 eV above the valence-band top and 0.43 eV below the conduction-band bottom. (+1/0) lies 1.99 eV above the valence-band top and 0.28 eV below the conduction-band bottom. No negative state was found to be stable in the gap.", "Counting from the valence-band top, the study from r²SCAN's energies, in the same gap, has (+6/+4) at 1.05 eV; (+4/+2) at 1.44 eV; (+2/0) at 1.88 eV.", "At a charge of +4, with two unpaired electrons and 67% of the atoms' spin on one Mo, it has 6 N at 2.17 Å. At a charge of +6, it has 5 N at 1.84 to 2.11 Å, and one Ta atom has moved 3.0 Å away from it. At a charge of +2, it has 6 N at 2.20 to 2.31 Å. At a charge of +1, with one unpaired electron and 73% of the atoms' spin on one Mo, it has 5 N at 2.14 to 2.26 Å and 2 Ta at 2.61 Å. At a charge of 0, it has 5 N at 2.15 to 2.22 Å.", "The defect's own relaxation in HSE06 gained 0.03 eV at +6, 0.03 eV at +5, 0.02 eV at +4, 0.01 eV at +3, 0.01 eV at +2, 0.01 eV at +1 and 0.03 eV at 0.", "The following capture's numbers are only for information, and aren't settled, since one of its two states isn't counted as stable. At a charge of +6 the defect can capture an electron from the conduction-band bottom, which frees 1.29 eV. The atoms then move, by 1.9 amu^½ Å in mass-weighted distance, and give 0.48 eV to phonons, so the emission peaks at 0.80 eV. Of that relaxation, 0.09 eV is the correction for the cell's size, mostly for the ions' polarisation beyond it. The motion and its forces are only those within the cell. By the forces that set off that motion, the phonons' mean energy is 74 meV, and so the Huang–Rhys factor is 6.5. That makes the band 0.44 eV wide at half its height in the cold, and 0.47 eV at 300 K. The two states' parabolas cross 0.34 eV up, which is the classical barrier to capture without light. Any error in HSE06's gap passes into these energies. This capture is at the level (+6/+5), 0.98 eV above the valence-band top and 1.29 eV below the conduction-band bottom. That isn't among the levels above, since the state at a charge of +5 misses being stable by 0.00 eV where it comes nearest. In that state, with one unpaired electron and 65% of the atoms' spin on one Mo, it has 5 N at 1.84 to 2.12 Å, and one Ta atom has moved 2.9 Å away from it.", "Where Mo has a partly filled d or f shell, its levels are less sure, since its starting structures and spins come mostly from semilocal functionals, and a hybrid too can misplace such a shell. No run was made at a negative charge, since the search stops where PBEsol shows no level of the defect's own for more electrons, so such a state isn't ruled out. At a charge of +6 the correction for the cell's size is 0.9 eV. It takes the charge as a point, and hasn't been tested here at so high a charge, so what rests on that state is less sure than usual.", "The charge +1 is stable by only 0.07 eV, which is within this method's error, so it may not be stable at all."], "on DD-RSH-CAM": ["Our DFT code then relaxed the perfect cell and eleven of the defect's structures in DD-RSH-CAM, on the same lattice. The perfect cell's atoms moved by up to 0.01 Å, which gained 0.04 eV, and the defect's structures were given the same moves beforehand. The valence-band top and the gap of 2.31 eV are DD-RSH-CAM's by our DFT code for the crystal's own cell, whose atoms were relaxed likewise, but on a k-mesh and with its symmetry kept. That widened the gap by 0.01 eV. DD-RSH-CAM's share of exact exchange falls from 100% at short range to 11% at long range, which is the inverse of the crystal's electronic permittivity, and is half way between at 0.3 Å. Where a band edge is made of d levels whose shell isn't full, DD-RSH-CAM's gap can be far too wide: by 1 to 3 eV in the monoxides from MnO to NiO (Liu et al., 2020, J. Phys.: Condens. Matter 32, 015502). In our tests it is 0.7 eV too wide in TiO₂, whose shell is empty, and in LiCoO₂, whose cobalt has no moment, it is 6.5 eV where HSE06 gives 4.2.", "At each structure's end our DFT code searched for a lower electronic state, with the net spin free. The atoms were held in that search, so it can miss a state that is lower only once they have moved. For the states that count it found none more than 0.03 eV lower.", "Last, this hybrid relaxed the defect straight from each supplied structure. At +6 and +5 that gave the state that counts, whose gain on relaxing is from there.", "With r²SCAN, VASP also relaxed the states that are stable or nearly so in a larger supercell, of 160 atoms whose images lie 12.9 Å apart, and corrected them likewise. That changed their energies by +0.11 eV at +6, +0.10 eV at +5, −0.07 eV at +4, −0.01 eV at +3, −0.02 eV at +2, −0.01 eV at +1 and −0.07 eV at 0. DD-RSH-CAM wasn't run in that cell, and its energies at those charges are given the same changes. Any other charge takes the change of the nearest one that was repeated.", "As the Fermi level rises through the gap, the defect's charge goes from +6 to +4, then +2, then +1, then 0. (+6/+4) lies 0.98 eV above the valence-band top and 1.33 eV below the conduction-band bottom. It takes more than one electron at once, but there the charge +5 lies 0.02 eV higher, so near that a negative U isn't shown. (+4/+2) lies 1.50 eV above the valence-band top and 0.81 eV below the conduction-band bottom. It takes more than one electron at once, but there the charge +3 lies 0.06 eV higher, so near that a negative U isn't shown. (+2/+1) lies 1.83 eV above the valence-band top and 0.48 eV below the conduction-band bottom. (+1/0) lies 1.99 eV above the valence-band top and 0.32 eV below the conduction-band bottom. No negative state was found to be stable in the gap.", "Counting from the valence-band top, the study from r²SCAN's energies, in HSE06's gap of 2.3 eV, has (+6/+4) at 1.05 eV; (+4/+2) at 1.44 eV; (+2/0) at 1.88 eV. That puts (+6/+4) 1.22 eV, (+4/+2) 0.83 eV and (+2/0) 0.39 eV below HSE06's conduction-band bottom.", "At a charge of +4, with two unpaired electrons and 69% of the atoms' spin on one Mo, it has 6 N at 2.17 Å. At a charge of +6, it has 5 N at 1.84 to 2.11 Å, and one Ta atom has moved 3.0 Å away from it. At a charge of +2, it has 6 N at 2.20 to 2.31 Å. At a charge of +1, with one unpaired electron and 73% of the atoms' spin on one Mo, it has 5 N at 2.14 to 2.26 Å and 2 Ta at 2.61 Å. At a charge of 0, it has 5 N at 2.14 to 2.22 Å.", "The defect's own relaxation in DD-RSH-CAM gained 0.03 eV at +6, 0.03 eV at +5, 0.02 eV at +4, 0.01 eV at +3, 0.01 eV at +2, 0.01 eV at +1 and 0.03 eV at 0.", "The following capture's numbers are only for information, and aren't settled, since one of its two states isn't counted as stable. At a charge of +6 the defect can capture an electron from the conduction-band bottom, which frees 1.31 eV. The atoms then move, by 1.9 amu^½ Å in mass-weighted distance, and give 0.49 eV to phonons, so the emission peaks at 0.83 eV. Of that relaxation, 0.09 eV is the correction for the cell's size, mostly for the ions' polarisation beyond it. The motion and its forces are only those within the cell. By the forces that set off that motion, the phonons' mean energy is 74 meV, and so the Huang–Rhys factor is 6.6. That makes the band 0.45 eV wide at half its height in the cold, and 0.47 eV at 300 K. The two states' parabolas cross 0.35 eV up, which is the classical barrier to capture without light. Any error in DD-RSH-CAM's gap passes into these energies. This capture is at the level (+6/+5), 1.00 eV above the valence-band top and 1.31 eV below the conduction-band bottom. That isn't among the levels above, since the state at a charge of +5 misses being stable by 0.02 eV where it comes nearest. In that state, with one unpaired electron and 66% of the atoms' spin on one Mo, it has 5 N at 1.83 to 2.12 Å, and one Ta atom has moved 2.9 Å away from it.", "Where Mo has a partly filled d or f shell, its levels are less sure, since its starting structures and spins come mostly from semilocal functionals, and a hybrid too can misplace such a shell. No run was made at a negative charge, since the search stops where PBEsol shows no level of the defect's own for more electrons, so such a state isn't ruled out. At a charge of +6 the correction for the cell's size is 0.9 eV. It takes the charge as a point, and hasn't been tested here at so high a charge, so what rests on that state is less sure than usual.", "The charge +1 is stable by only 0.08 eV, which is within this method's error, so it may not be stable at all."]}, "run_times": ["HSE06 single point, with a search for lower states, in our DFT code (80 atoms): 618 s on 8 vCPUs (AMD EPYC).", "HSE06 relaxation, with a search for lower states, in our DFT code, 10 runs (80 to 81 atoms): 414 to 9,192 s each on 8 vCPUs (AMD EPYC, Intel Xeon).", "HSE06 band edges of the host in our DFT code (16 atoms): 33 s on 16 vCPUs (AMD EPYC).", "HSE06 relaxation of the host's own cell in our DFT code (16 atoms): 104 s on 8 vCPUs (AMD EPYC).", "HSE06 band edges of the host in our DFT code (16 atoms): 78 s on 8 vCPUs (AMD EPYC).", "DD-RSH-CAM single point, with a search for lower states, in our DFT code (80 atoms): 937 s on 8 vCPUs (AMD EPYC).", "DD-RSH-CAM relaxation, with a search for lower states, in our DFT code, 10 runs (80 to 81 atoms): 778 to 12,592 s each on 8 vCPUs (AMD EPYC, Intel Xeon).", "DD-RSH-CAM band edges of the host in our DFT code (16 atoms): 43 s on 16 vCPUs (AMD EPYC).", "DD-RSH-CAM relaxation of the host's own cell in our DFT code (16 atoms): 138 s on 8 vCPUs (AMD EPYC).", "DD-RSH-CAM band edges of the host in our DFT code (16 atoms): 245 s on 8 vCPUs (Intel Xeon).", "HSE06 relaxation, with a search for lower states, in our DFT code, 2 runs (81 atoms): 25 to 35 s each on one H100.", "HSE06 single point, with a search for lower states, in our DFT code (81 atoms): 31 s on one H100.", "DD-RSH-CAM relaxation, with a search for lower states, in our DFT code, 2 runs (81 atoms): 34 to 46 s each on one H100.", "DD-RSH-CAM single point, with a search for lower states, in our DFT code (81 atoms): 35 s on one H100.", "HSE06 single point of a reference in our DFT code (1 atoms): 58 s on 8 vCPUs (Intel Xeon).", "r²SCAN single point, with a search for lower states, in our DFT code, 5 runs (80 to 81 atoms): 58 to 301 s each on 8 vCPUs (AMD EPYC, AMD EPYC 9755, Intel Xeon).", "r²SCAN single point of a reference in our DFT code (1 atoms): 13 s on 8 vCPUs (Intel Xeon).", "G₀W₀ of the host in our DFT code (16 atoms): 69 s on 16 vCPUs (Intel Xeon).", "G₀W₀ of a doped supercell in our DFT code, 2 runs (81 atoms): 124 to 128 s each on 16 vCPUs (AMD EPYC)."]}